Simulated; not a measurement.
{"subject": "A step of wet etching: the Si–N bond of Si(OH)₂–NH in the ring Si(OH)₂NH(SiH₂NH)₃, attacked in water by OH⁻, with 3 further water molecules", "context": "The cluster is a free molecule that stands for one site of silicon nitride, with no lattice to hold it. The etchant is met in TMAH, KOH and ammonia baths. Clusters and etchants are crossed systematically, so this needn't be a workable etch, and one step's rate isn't a film's etch rate.", "cluster_smiles": "O[Si:1]1(O)N[SiH2]N[SiH2]N[SiH2][NH:2]1", "etchant_smiles": "[OH-:3]", "numbered_atoms": "1 is the centre, 2 leaves it, and 3 or an atom like it attacks. Protons on N, O, S and halogens are free to move, so the names are of the starting forms.", "total_charge": -1, "method": {"search": "A learned potential (OrbMol-v2), with a correction for the solvent that we fitted to DFT, searched at random for the complexes, intermediates and saddles, with protons passing directly or by way of the other molecules. It kept only paths on which the named etchant breaks the named bond, though a water may bind the centre too, and which leave the cluster's other bonds whole. So an attack by another of the molecules, on another bond or on a capping group may be faster. Most of that search ran on a quicker network that we taught to copy the potential, which then refined the lowest. All structures are closed shells, so no path by way of radicals, or of the solid's own electrons and holes, was searched.", "structures_and_vibrations": "B3LYP-D4 in PySCF, in a C-PCM continuum of water with SMD's radii (but at least 2 Å for metals), then converged the lowest candidates, followed each saddle downhill to both its ends by relaxations in short steps, and gave the vibrations, by differences of its forces. Its basis is def2-SVP on H to F, and def2-TZVP on heavier atoms without the main groups' f functions, with diffuse functions on N, chalcogens and halogens. Every structure, vibration and energy here is from DFT or beyond. ", "energies": "Final energies are single points by PySCF, in the def2-TZVPD basis with density fitting, in SMD's continuum of water at 25 °C, with SMD18's radii for Br and I and at least 2 Å for each metal. Elements past Kr have def2's scalar-relativistic core potentials, and there is no other relativity, no spin–orbit coupling and no counterpoise correction. The second continuum is C-PCM, with 1.2 times the van der Waals radii (1.32 Å for H, and at least 2.4 Å for metals) and no surface tensions. The values in a vacuum are on the same structures. There most ions with two or more negative charges don't bind their last electrons, which only the basis holds in. CCSD(T) is a composite estimate of its basis limit in a vacuum, with ωB97M-V's solvation energy added: Hartree–Fock in quadruple zeta, MP2's correlation extrapolated from triple and quadruple zeta (both by PySCF), and Psi4's DLPNO-CCSD(T) less its local MP2 in triple zeta, with its normal cut-offs, but for a tight one on pairs and looser ones on triples. The bases are jun-cc-pV(n+d)Z for H, B to F and Al to Cl, cc-pwCVnZ for the d block, and aug-cc-pwCVnZ less its highest diffuse shell for the heavier p block, with core potentials from Cu on. The d block's outer cores and the heavier p block's d shells are correlated, and other cores are frozen. On 14 small reactions of ours, the local approximation was 0.014 eV (0.6% of their mean size) from canonical CCSD(T) on average, and at most 0.04 eV (3%), and bound every complex a little too weakly.", "charges_and_bond_orders": "Charges, Wiberg's bond orders (both in intrinsic atomic orbitals) and frontier levels are ωB97M-V's in SMD. Atoms are numbered by their lines in that point's own structure, and angles are in degrees.", "free_energies": "A free energy adds to each method's energy the zero-point and thermal terms of a rigid rotor and harmonic oscillator, with Grimme's free-rotor entropy for soft modes, at 1 mol/L. Each state is the lowest arrangement that was found for it, with no symmetry number or entropy of conformers, so values are for one bond. Changes of conformer and of hydrogen bonds, the moves of protons away from an intermediate's centre or within the reactants' and products' complexes, and a metal's uptake of water are all taken to be fast.", "barriers_and_rates": "The barrier is the largest rise in free energy along the path, from the separate reactants, their complex, or any intermediate that is reached before that rise's top. B3LYP-D4, with estimated thermal terms, judges which minima off the path are so reached. But where such a minimum seemed deep enough to raise the barrier, and its way in lay within about 30 kJ/mol of that top, ωB97M-V at 25 °C settles it for all methods. Every method's barrier is along the path that is lowest by ωB97M-V, which needn't be its own lowest. Rates are Eyring's, with no tunnelling or recrossing. The continuum is that of pure water at 25 °C at every temperature, which is a rough stand-in for a hot or concentrated bath, and its own entropy is counted in the energy. Bringing molecules together costs a gas's entropy here, so a barrier from the separate reactants probably grows too fast with temperature, by roughly 15 kJ/mol in 100 K, and these rates give no reliable activation energy."}, "known_errors": "These calculations missed their check against measurements, in every method. On 31 measured rates of molecules in water, ωB97M-V's barriers are 13 kJ/mol (17%) off on average, which is over a hundredfold in rate. It orders 49 of 53 clearly different pairs of molecules' rates rightly, but its differences are about as far off as the measured ones are large. Against 19 etch rates of Si, Ge and their compounds, each taken as one site's barrier, it's 27 kJ/mol (30%) off, and orders only 16 of 21 clear pairs rightly, so it doesn't predict selectivities. Its 22 activation energies are 30 kJ/mol (51%) too low on average. No molecule tested an oxidation, fluoride's attack on Si, or any bond of Si or Ge but Si–O, and nothing tested HfO₂, ZrO₂, a low-k film or any III–V compound but AlN. For Si–N bonds, ωB97M-V's barriers are 38 kJ/mol (40%) too low on average against six etch rates of silicon nitride, and they wrongly make it faster than silica in dilute HF. Water's own path also runs in such a bath, so a barrier above water's doesn't mean that this etchant slows the step. In our own tests, three new searches in place of the one, with an earlier and less thorough way of following them up, moved 102 barriers by 4 kJ/mol (6%) on average, 13 of them by over 10, and by at most 26. Converging and vibrating the structures again in a triple-zeta basis on every atom moved 21 smaller cases' barriers by 1.2 kJ/mol (1.4%) on average, and by at most 4. The forces leave out the grid's response. Adding it, on a finer grid, moved 34 structures' free energies by 0.3 kJ/mol on average (0.4% of a typical barrier), and by at most 3.", "separate_reactants": {"about": "The zero of every level is the cluster alone at 1 mol/L, and the etchant together with its waters at 1 mol/L, each in the continuum.", "cluster": {"centre": "Si2", "centre's_charge": 1.86, "centre's_neighbours": [{"atoms": "Si2–N10", "group": "NH(Si), which leaves", "length_ang": 1.708, "bond_order": 0.78, "charge": -1.21, "hydrogen_bonds_accepted": 0}, {"atoms": "Si2–O1", "group": "OH", "length_ang": 1.645, "bond_order": 0.75, "charge": -0.91, "hydrogen_bonds_accepted": 0, "angle_from_the_leaving_atom": 106}, {"atoms": "Si2–O3", "group": "OH", "length_ang": 1.655, "bond_order": 0.71, "charge": -0.92, "hydrogen_bonds_accepted": 0, "angle_from_the_leaving_atom": 115}, {"atoms": "Si2–N4", "group": "NH(Si)", "length_ang": 1.714, "bond_order": 0.75, "charge": -1.21, "hydrogen_bonds_accepted": 0, "angle_from_the_leaving_atom": 109}], "highest_filled_eV": -9.544, "lowest_empty_eV": 0.787}, "etchant_with_its_waters": {"molecules": "OH⁻ + 3 H₂O", "highest_filled_eV": -9.85}}, "mechanism": "associative: the centre takes a new group, and the bond breaks afterwards", "lowest_path_found": [{"point": "the reactants' complex", "molecules": "Si₄H₁₁N₄O₂⁻ + 4 H₂O", "free_energy_at_25_C_kJ_per_mol": {"ωB97M-V": -8.1, "PBE0-D3(BJ)": -10.5, "r²SCAN-D4": -13.8, "LC-ωPBE-D3(BJ)": -4.8, "ωB97M-V in C-PCM": -8.8}, "energy_without_thermal_terms_by_ωB97M-V_kJ_per_mol": -81.3, "centre": "Si2", "centre's_charge": 1.79, "centre's_neighbours": [{"atoms": "Si2–N10", "group": "NH(Si), which leaves", "length_ang": 1.74, "bond_order": 0.7, "charge": -1.2, "hydrogen_bonds_accepted": 0}, {"atoms": "Si2–O1", "group": "OH", "length_ang": 1.663, "bond_order": 0.73, "charge": -0.94, "hydrogen_bonds_accepted": 0, "angle_from_the_leaving_atom": 110}, {"atoms": "Si2–O3", "group": "O", "length_ang": 1.603, "bond_order": 0.89, "charge": -1.03, "hydrogen_bonds_accepted": 3, "angle_from_the_leaving_atom": 109}, {"atoms": "Si2–N4", "group": "NH(Si)", "length_ang": 1.731, "bond_order": 0.74, "charge": -1.2, "hydrogen_bonds_accepted": 0, "angle_from_the_leaving_atom": 106}]}, {"point": "saddle 1", "what": "Between the two ends of its descents, Si2–O13 forms and H15 moves from O13 to O1.", "unstable_mode_per_cm": "156i", "that_mode_mostly_changes": ["Si2–O13"], "free_energy_at_25_C_kJ_per_mol": {"ωB97M-V": 44.8, "PBE0-D3(BJ)": 50.7, "r²SCAN-D4": 42.6, "LC-ωPBE-D3(BJ)": 51.6, "ωB97M-V in C-PCM": 44.9}, "energy_without_thermal_terms_by_ωB97M-V_kJ_per_mol": -26.0, "centre": "Si2", "centre's_charge": 1.8, "centre's_neighbours": [{"atoms": "Si2–N10", "group": "NH(Si), which leaves", "length_ang": 1.725, "bond_order": 0.74, "charge": -1.19, "hydrogen_bonds_accepted": 0}, {"atoms": "Si2–O1", "group": "OH", "length_ang": 1.665, "bond_order": 0.71, "charge": -0.89, "hydrogen_bonds_accepted": 1, "angle_from_the_leaving_atom": 116}, {"atoms": "Si2–O3", "group": "OH", "length_ang": 1.685, "bond_order": 0.67, "charge": -0.92, "hydrogen_bonds_accepted": 0, "angle_from_the_leaving_atom": 103}, {"atoms": "Si2–N4", "group": "NH(Si)", "length_ang": 1.727, "bond_order": 0.75, "charge": -1.19, "hydrogen_bonds_accepted": 0, "angle_from_the_leaving_atom": 117}, {"atoms": "Si2–O13", "group": "OH", "length_ang": 2.474, "bond_order": 0.18, "charge": -0.92, "hydrogen_bonds_accepted": 2, "angle_from_the_leaving_atom": 79}], "other_imaginary_modes_counted_as_real_per_cm": ["7i"]}, {"point": "intermediate 1", "what": "an adduct", "molecules": "Si₄H₁₃N₄O₃⁻ + 3 H₂O", "free_energy_at_25_C_kJ_per_mol": {"ωB97M-V": 3.7, "PBE0-D3(BJ)": 14.6, "r²SCAN-D4": 7.5, "LC-ωPBE-D3(BJ)": 10.2, "ωB97M-V in C-PCM": -0.8}, "energy_without_thermal_terms_by_ωB97M-V_kJ_per_mol": -82.4, "centre": "Si2", "centre's_charge": 1.76, "centre's_neighbours": [{"atoms": "Si2–N10", "group": "NH(Si), which leaves", "length_ang": 1.745, "bond_order": 0.73, "charge": -1.18, "hydrogen_bonds_accepted": 0}, {"atoms": "Si2–O1", "group": "OH", "length_ang": 1.82, "bond_order": 0.46, "charge": -0.86, "hydrogen_bonds_accepted": 0, "angle_from_the_leaving_atom": 87}, {"atoms": "Si2–O3", "group": "OH", "length_ang": 1.801, "bond_order": 0.53, "charge": -0.86, "hydrogen_bonds_accepted": 2, "angle_from_the_leaving_atom": 94}, {"atoms": "Si2–N4", "group": "NH(Si)", "length_ang": 1.759, "bond_order": 0.69, "charge": -1.17, "hydrogen_bonds_accepted": 1, "angle_from_the_leaving_atom": 122}, {"atoms": "Si2–O14", "group": "OH", "length_ang": 1.7, "bond_order": 0.68, "charge": -0.92, "hydrogen_bonds_accepted": 0, "angle_from_the_leaving_atom": 118}]}, {"point": "saddle 2", "what": "Between the two ends of its descents, H31 moves from O11 to N10.", "unstable_mode_per_cm": "607i", "that_mode_mostly_changes": ["O11–H31", "N10–H31"], "free_energy_at_25_C_kJ_per_mol": {"ωB97M-V": 51.6, "PBE0-D3(BJ)": 53.9, "r²SCAN-D4": 44.0, "LC-ωPBE-D3(BJ)": 55.5, "ωB97M-V in C-PCM": 46.5}, "energy_without_thermal_terms_by_ωB97M-V_kJ_per_mol": -23.2, "note": "By ωB97M-V, with the thermal terms, it lies under a neighbouring minimum, and so is no barrier from that side.", "centre": "Si2", "centre's_charge": 1.79, "centre's_neighbours": [{"atoms": "Si2–N10", "group": "NH₂(Si), which leaves", "length_ang": 1.845, "bond_order": 0.55, "charge": -1.04, "hydrogen_bonds_accepted": 0}, {"atoms": "Si2–O1", "group": "OH", "length_ang": 1.825, "bond_order": 0.46, "charge": -0.87, "hydrogen_bonds_accepted": 0, "angle_from_the_leaving_atom": 86}, {"atoms": "Si2–O3", "group": "OH", "length_ang": 1.743, "bond_order": 0.62, "charge": -0.98, "hydrogen_bonds_accepted": 0, "angle_from_the_leaving_atom": 93}, {"atoms": "Si2–N4", "group": "NH(Si)", "length_ang": 1.734, "bond_order": 0.76, "charge": -1.18, "hydrogen_bonds_accepted": 0, "angle_from_the_leaving_atom": 122}, {"atoms": "Si2–O13", "group": "OH", "length_ang": 1.697, "bond_order": 0.69, "charge": -0.92, "hydrogen_bonds_accepted": 0, "angle_from_the_leaving_atom": 112}], "other_changing_bonds": [{"atoms": "N10–H31", "length_ang": 1.196, "bond_order": 0.53}, {"atoms": "O11–H31", "length_ang": 1.35, "bond_order": 0.32}]}, {"point": "intermediate 2", "what": "an adduct", "molecules": "Si₄H₁₄N₄O₃ + OH⁻ + 2 H₂O", "free_energy_at_25_C_kJ_per_mol": {"ωB97M-V": 57.3, "PBE0-D3(BJ)": 62.2, "r²SCAN-D4": 52.1, "LC-ωPBE-D3(BJ)": 61.4, "ωB97M-V in C-PCM": 58.5}, "energy_without_thermal_terms_by_ωB97M-V_kJ_per_mol": -28.4, "centre": "Si2", "centre's_charge": 1.8, "centre's_neighbours": [{"atoms": "Si2–N10", "group": "NH₂(Si), which leaves", "length_ang": 2.103, "bond_order": 0.36, "charge": -0.96, "hydrogen_bonds_accepted": 0}, {"atoms": "Si2–O1", "group": "OH", "length_ang": 1.733, "bond_order": 0.6, "charge": -0.95, "hydrogen_bonds_accepted": 0, "angle_from_the_leaving_atom": 171}, {"atoms": "Si2–O3", "group": "OH", "length_ang": 1.694, "bond_order": 0.64, "charge": -0.87, "hydrogen_bonds_accepted": 1, "angle_from_the_leaving_atom": 81}, {"atoms": "Si2–N4", "group": "NH(Si)", "length_ang": 1.744, "bond_order": 0.72, "charge": -1.19, "hydrogen_bonds_accepted": 0, "angle_from_the_leaving_atom": 88}, {"atoms": "Si2–O11", "group": "OH", "length_ang": 1.66, "bond_order": 0.75, "charge": -0.93, "hydrogen_bonds_accepted": 0, "angle_from_the_leaving_atom": 90}]}, {"point": "saddle 3", "what": "Between the two ends of its descents, Si2–N10 breaks, H27 moves from O11 to O14 and H33 moves from O14 to O12.", "unstable_mode_per_cm": "852i", "that_mode_mostly_changes": ["O14–H33", "O12–H33"], "free_energy_at_25_C_kJ_per_mol": {"ωB97M-V": 55.1, "PBE0-D3(BJ)": 57.2, "r²SCAN-D4": 45.4, "LC-ωPBE-D3(BJ)": 59.4, "ωB97M-V in C-PCM": 57.2}, "energy_without_thermal_terms_by_ωB97M-V_kJ_per_mol": -19.1, "note": "By ωB97M-V, with the thermal terms, it lies under a neighbouring minimum, and so is no barrier from that side.", "centre": "Si2", "centre's_charge": 1.81, "centre's_neighbours": [{"atoms": "Si2–N10", "group": "NH₂(Si), which leaves", "length_ang": 2.148, "bond_order": 0.33, "charge": -0.95, "hydrogen_bonds_accepted": 0}, {"atoms": "Si2–O1", "group": "OH", "length_ang": 1.696, "bond_order": 0.65, "charge": -0.88, "hydrogen_bonds_accepted": 1, "angle_from_the_leaving_atom": 80}, {"atoms": "Si2–O3", "group": "OH", "length_ang": 1.725, "bond_order": 0.61, "charge": -0.95, "hydrogen_bonds_accepted": 0, "angle_from_the_leaving_atom": 170}, {"atoms": "Si2–N4", "group": "NH(Si)", "length_ang": 1.748, "bond_order": 0.72, "charge": -1.18, "hydrogen_bonds_accepted": 0, "angle_from_the_leaving_atom": 86}, {"atoms": "Si2–O11", "group": "OH", "length_ang": 1.651, "bond_order": 0.76, "charge": -0.95, "hydrogen_bonds_accepted": 0, "angle_from_the_leaving_atom": 90}], "other_changing_bonds": [{"atoms": "O12–H33", "length_ang": 1.197, "bond_order": 0.45}, {"atoms": "O14–H33", "length_ang": 1.229, "bond_order": 0.42}]}, {"point": "the products' complex", "molecules": "Si₄H₁₃N₄O₃⁻ + 3 H₂O", "free_energy_at_25_C_kJ_per_mol": {"ωB97M-V": -29.7, "PBE0-D3(BJ)": -30.2, "r²SCAN-D4": -38.8, "LC-ωPBE-D3(BJ)": -22.0, "ωB97M-V in C-PCM": -33.8}, "energy_without_thermal_terms_by_ωB97M-V_kJ_per_mol": -104.6, "centre": "Si2", "centre's_charge": 1.83, "centre's_neighbours": [{"atoms": "Si2–N10", "group": "NH₂(Si), which leaves", "length_ang": 5.185, "bond_order": 0, "charge": -1.02, "hydrogen_bonds_accepted": 1}, {"atoms": "Si2–O1", "group": "OH", "length_ang": 1.676, "bond_order": 0.69, "charge": -0.93, "hydrogen_bonds_accepted": 0}, {"atoms": "Si2–O3", "group": "OH", "length_ang": 1.654, "bond_order": 0.72, "charge": -0.96, "hydrogen_bonds_accepted": 0}, {"atoms": "Si2–N4", "group": "NH(Si)", "length_ang": 1.734, "bond_order": 0.72, "charge": -1.21, "hydrogen_bonds_accepted": 0}, {"atoms": "Si2–O14", "group": "O", "length_ang": 1.591, "bond_order": 0.92, "charge": -1.06, "hydrogen_bonds_accepted": 3}]}], "barrier": {"at_25_C_kJ_per_mol": {"ωB97M-V": 65.5, "PBE0-D3(BJ)": 72.8, "r²SCAN-D4": 65.9, "LC-ωPBE-D3(BJ)": 66.2, "ωB97M-V in C-PCM": 67.3}, "range_over_the_methods_kJ_per_mol": 7.3, "that_range_as_percent_of_ωB97M-V's_barrier": 11, "by_ωB97M-V_it_runs": "from the reactants' complex to intermediate 2", "its_parts_by_ωB97M-V_kJ_per_mol": {"energy_in_a_vacuum": 87.7, "the_continuum": -34.7, "zero_point_energy": 5.2, "thermal_enthalpy": -4.4, "minus_T_times_entropy": 11.7}, "the_same_rise_by_the_structures'_B3LYP-D4_kJ_per_mol": 84.2}, "rates": [{"celsius": 25, "barrier_by_ωB97M-V_kJ_per_mol": 65.5, "log10_of_the_rate_per_second_with_1_mol_per_L_of_etchant": {"ωB97M-V": 1.3, "PBE0-D3(BJ)": 0.0, "r²SCAN-D4": 1.2, "LC-ωPBE-D3(BJ)": 1.2, "ωB97M-V in C-PCM": 1.0}, "log10_of_the_dilute_rate_constant_from_the_separate_reactants_by_ωB97M-V_L_per_mol_s": 2.7}, {"celsius": 80, "barrier_by_ωB97M-V_kJ_per_mol": 69.6, "log10_of_the_rate_per_second_with_1_mol_per_L_of_etchant": {"ωB97M-V": 2.6, "PBE0-D3(BJ)": 1.9, "r²SCAN-D4": 2.9, "LC-ωPBE-D3(BJ)": 2.0, "ωB97M-V in C-PCM": 2.4}}], "net_reaction": {"about": "That bond's reaction with the neutral reagent, between separate molecules in the continuum with no explicit water, each at 1 mol/L but for water, which is pure. Against eight measured equilibria, ωB97M-V's net reactions are 28 kJ/mol (109%) too favourable for the four in which HF replaces a borate's OH, and 6 (47%) off on average for the rest.", "smiles": "O + O[Si]1(O)N[SiH2]N[SiH2]N[SiH2]N1 >> N[SiH2]N[SiH2]N[SiH2]N[Si](O)(O)O", "free_energy_at_25_C_kJ_per_mol": {"ωB97M-V": -14.1, "PBE0-D3(BJ)": -19.0, "r²SCAN-D4": -24.1, "LC-ωPBE-D3(BJ)": -12.3, "CCSD(T)": -13.2, "ωB97M-V in C-PCM": -15.2}, "energy_without_thermal_terms_by_ωB97M-V_kJ_per_mol": -52.4}, "other_saddles_or_held_points": {"about": "These are the structures' own B3LYP-D4 energies, with no thermal terms, above the reactants' complex. None is on the paths above.", "list": [{"between": ["intermediate 1", "an adduct"], "is_a_saddle": true, "energy_kJ_per_mol": 86.1, "changing_bonds_ang": ["N–H 1.08", "O–H 1.25", "O–H 1.63", "O–H 1.18"]}]}, "starts_in_the_search": 9861, "series": ["Si(OH)₂ in a ring of NH and SiH₂, in which what changes is the ring's size", "Si(OH)₂–NH in the ring Si(OH)₂NH(SiH₂NH)₃ with each etchant"], "structures_ang": {"the separate cluster": ["O -1.517 -2.565 1.711", "Si -0.863 -1.214 1.038", "O -0.371 -0.278 2.311", "N 0.522 -1.496 0.069", "Si 2.095 -0.783 0.196", "N 1.982 0.932 0.028", "Si 1.036 1.786 -1.146", "N -0.671 1.813 -0.865", "Si -1.829 0.583 -1.235", "N -2.094 -0.518 0.079", "H -0.992 -3.049 2.367", "H -0.110 0.636 2.122", "H 0.406 -2.160 -0.698", "H 2.757 -1.037 1.498", "H 2.887 -1.416 -0.888", "H 2.476 1.496 0.721", "H 1.216 1.107 -2.451", "H 1.536 3.179 -1.173", "H -0.978 2.491 -0.162", "H -3.153 1.175 -1.542", "H -1.289 -0.119 -2.422", "H -3.048 -0.562 0.442"], "the reactants' complex": ["O 0.897 0.414 -2.695", "Si 0.453 0.449 -1.092", "O -1.138 0.385 -0.914", "N 1.204 1.878 -0.468", "Si 2.014 2.052 1.042", "N 1.130 1.443 2.400", "Si 1.244 -0.121 3.112", "N 0.206 -1.309 2.375", "Si 0.493 -2.043 0.821", "N 1.178 -0.892 -0.254", "O -2.193 0.341 1.529", "O -2.387 -1.566 -2.094", "O -0.549 -1.498 -4.103", "O -2.519 2.557 -1.534", "H 0.425 -0.258 -3.241", "H -1.828 0.397 0.599", "H 1.048 2.742 -0.988", "H 2.272 3.506 1.204", "H 3.303 1.316 1.077", "H 0.251 1.933 2.587", "H 0.841 -0.069 4.538", "H 2.670 -0.515 2.993", "H -0.329 -1.878 3.036", "H 1.464 -3.166 0.918", "H -0.804 -2.588 0.350", "H 2.162 -1.057 -0.471", "H -1.501 -0.176 1.985", "H -1.917 -0.812 -1.602", "H -2.287 -2.337 -1.516", "H -1.249 -1.637 -3.412", "H -0.070 -2.339 -4.150", "H -2.498 3.108 -0.738", "H -1.984 1.743 -1.293"], "saddle 1": ["O -1.011 -2.414 -0.394", "Si -0.176 -0.976 -0.487", "O -0.386 -0.742 -2.142", "N 1.542 -1.047 -0.335", "Si 2.740 -0.523 -1.450", "N 2.330 1.029 -2.106", "Si 1.569 2.385 -1.344", "N -0.144 2.478 -1.568", "Si -1.428 1.866 -0.579", "N -0.955 0.407 0.190", "O -2.444 -1.483 2.913", "O 1.272 0.572 2.809", "O -0.057 -1.513 1.925", "O -3.752 -1.878 0.491", "H -0.956 -2.726 0.526", "H 0.022 0.056 -2.511", "H 1.874 -1.206 0.615", "H 2.914 -1.414 -2.627", "H 4.017 -0.519 -0.688", "H 2.573 1.162 -3.090", "H 2.162 3.615 -1.919", "H 1.833 2.285 0.110", "H -0.445 2.946 -2.426", "H -2.600 1.737 -1.486", "H -1.812 2.789 0.524", "H -1.012 0.418 1.206", "H -1.483 -1.504 2.558", "H 0.766 -0.240 2.471", "H 1.456 1.089 2.011", "H 0.471 -2.289 2.161", "H -2.554 -0.601 3.298", "H -3.371 -1.699 1.385", "H -2.955 -2.058 -0.042"], "intermediate 1": ["O -0.366 1.595 0.224", "Si 0.624 0.580 -0.917", "O 1.617 -0.507 -1.955", "N 1.225 -0.233 0.522", "Si 1.002 0.531 2.061", "N -0.596 0.431 2.720", "Si -2.106 0.949 2.062", "N -2.689 0.149 0.630", "Si -2.386 0.612 -1.023", "N -0.876 0.120 -1.678", "O 4.264 -0.530 -1.359", "O 0.561 -3.079 -1.669", "O -0.838 -2.282 0.714", "O 1.409 1.988 -1.455", "H -0.269 2.551 0.130", "H 3.295 -0.518 -1.578", "H 1.996 -0.891 0.429", "H 1.841 -0.256 3.017", "H 1.534 1.917 2.110", "H -0.683 -0.192 3.523", "H -3.099 0.567 3.112", "H -2.181 2.424 1.932", "H -3.559 -0.367 0.771", "H -3.433 -0.111 -1.807", "H -2.649 2.062 -1.221", "H -0.880 -0.639 -2.355", "H -1.596 -1.664 0.657", "H -0.045 -2.933 -0.914", "H -0.079 -1.650 0.725", "H 4.352 0.091 -0.621", "H 2.120 1.817 -2.087", "H 0.978 -2.194 -1.796", "H 1.514 -0.339 -2.903"], "saddle 2": ["O 0.526 1.211 -0.258", "Si -0.129 0.211 1.122", "O -0.846 -0.731 2.400", "N -1.123 1.580 1.503", "Si -0.896 3.127 0.785", "N -1.328 3.303 -0.882", "Si -0.687 2.521 -2.277", "N -1.049 0.841 -2.508", "Si -0.287 -0.554 -1.868", "N -0.621 -1.007 -0.174", "O 0.727 -3.131 0.211", "O 0.281 -3.344 2.772", "O 1.472 -0.024 1.632", "O 3.168 -2.413 -0.535", "H 1.483 1.342 -0.256", "H -0.472 -1.624 2.539", "H -1.798 1.491 2.258", "H -1.825 4.047 1.510", "H 0.475 3.652 1.013", "H -2.176 3.845 -1.050", "H 0.768 2.762 -2.414", "H -1.362 3.193 -3.425", "H -1.794 0.648 -3.178", "H 1.175 -0.628 -2.064", "H -0.882 -1.683 -2.640", "H -1.589 -1.316 -0.036", "H 0.348 -3.841 -0.327", "H 1.137 -3.286 3.220", "H 0.498 -3.337 1.783", "H 1.540 -0.543 2.445", "H -0.003 -2.014 0.007", "H 3.028 -1.597 -1.038", "H 2.241 -2.700 -0.270"], "intermediate 2": ["O -1.932 1.993 -0.694", "Si -1.098 0.488 -0.489", "O 0.382 1.250 -0.805", "N -1.643 0.210 1.143", "Si -1.680 1.401 2.381", "N -0.217 2.328 2.444", "Si 1.419 1.792 2.307", "N 1.492 0.080 2.080", "Si 1.675 -0.895 0.679", "N 0.184 -1.164 -0.270", "O -1.897 -0.305 -1.709", "O 0.983 -2.199 -2.847", "O 1.674 0.325 -3.163", "O -1.450 -2.880 -2.558", "H -2.889 1.925 -0.575", "H 0.288 2.210 -0.894", "H -1.520 -0.729 1.518", "H -1.923 0.641 3.639", "H -2.775 2.394 2.242", "H -0.339 3.313 2.687", "H 2.152 2.132 3.558", "H 2.129 2.444 1.181", "H 1.329 -0.461 2.933", "H 2.117 -2.231 1.150", "H 2.666 -0.327 -0.251", "H -0.355 -1.946 0.116", "H -1.717 -1.252 -1.922", "H 0.484 -1.501 -1.218", "H 1.671 -2.862 -2.695", "H 1.462 -0.657 -3.071", "H 1.273 0.716 -2.360", "H -0.438 -2.702 -2.690", "H -1.506 -3.535 -1.847"], "saddle 3": ["O 1.385 -0.588 0.859", "Si 0.514 0.867 0.842", "O 1.938 1.744 1.266", "N 0.127 1.805 -0.582", "Si 1.147 2.572 -1.730", "N 1.895 1.388 -2.751", "Si 1.166 -0.083 -3.289", "N 0.850 -1.207 -2.016", "Si -0.608 -1.558 -1.186", "N -1.022 -0.484 0.185", "O -0.379 1.214 2.186", "O -2.135 -2.037 2.597", "O 0.491 -2.652 2.552", "O -2.806 0.289 2.654", "H 2.320 -0.446 1.066", "H 1.804 2.698 1.346", "H -0.847 1.777 -0.884", "H 2.229 3.390 -1.132", "H 0.260 3.479 -2.513", "H 2.780 1.640 -3.194", "H -0.162 0.153 -3.914", "H 2.101 -0.660 -4.285", "H 1.679 -1.453 -1.470", "H -1.715 -1.444 -2.161", "H -0.532 -2.914 -0.604", "H -1.857 0.072 -0.021", "H -1.312 0.865 2.327", "H -1.292 -1.065 0.996", "H -2.793 -2.557 2.114", "H 0.845 -1.953 1.962", "H -0.487 -2.472 2.567", "H -3.065 0.525 3.556", "H -2.518 -0.905 2.655"], "the products' complex": ["O -1.422 2.593 2.102", "Si -0.946 1.162 1.371", "O 0.330 0.695 2.314", "N -2.218 0.004 1.585", "Si -3.120 -0.935 0.460", "N -2.097 -1.837 -0.604", "Si -0.498 -2.408 -0.305", "N 0.684 -1.254 -0.800", "Si 2.289 -1.452 -1.356", "N 3.453 -1.161 -0.087", "O 1.579 2.616 -0.863", "O -2.094 1.588 -2.287", "O 2.773 1.251 1.236", "O -0.570 1.322 -0.167", "H -2.227 2.995 1.744", "H 4.421 -1.036 -0.393", "H 2.458 1.826 0.498", "H -3.996 -0.133 -0.439", "H -4.003 -1.796 1.292", "H -2.376 -1.806 -1.586", "H -0.439 -2.701 1.151", "H -0.226 -3.667 -1.043", "H 0.376 -0.284 -0.603", "H 2.637 -0.468 -2.410", "H 2.383 -2.829 -1.913", "H 3.450 -1.829 0.688", "H 3.039 0.407 0.783", "H -1.542 1.475 -1.453", "H -2.523 -0.118 2.553", "H 1.419 3.563 -0.738", "H 0.712 2.160 -0.605", "H -2.940 1.164 -2.083", "H 1.234 0.893 1.957"]}, "run_times": ["search by a learned potential (OrbMol-v2) plus a model of solvation (33 atoms): 1,114 s on 32 vCPUs (AMD EPYC).", "convergence of saddles, with the descents to their ends, by B3LYP-D4 in C-PCM water, in PySCF, 5 runs (33 atoms): 791 to 2,123 s each on 16 vCPUs (AMD EPYC, Intel Xeon).", "relaxation of the lowest candidates by B3LYP-D4 in C-PCM water, in PySCF, 4 runs (33 atoms): 564 to 800 s each on 16 vCPUs (AMD EPYC, Intel Xeon).", "vibrations by B3LYP-D4 in C-PCM water, in PySCF, 7 runs (33 atoms): 1,012 to 1,356 s each on 32 vCPUs (AMD EPYC, Intel Xeon).", "def2-TZVPD single points in PySCF, in four functionals in SMD water, and in ωB97M-V also in C-PCM and a vacuum, 9 runs (33 atoms): 801 to 1,173 s each on 8 vCPUs (AMD EPYC, Intel Xeon).", "search by a learned potential (OrbMol-v2) plus a model of solvation, 3 runs (11 to 25 atoms): 130 to 425 s each on 16 vCPUs (AMD EPYC).", "relaxation of the lowest candidates by B3LYP-D4 in C-PCM water, in PySCF, 2 runs (22 to 25 atoms): 275 to 413 s each on 8 vCPUs (AMD EPYC).", "vibrations by B3LYP-D4 in C-PCM water, in PySCF, 2 runs (22 to 25 atoms): 524 to 921 s each on 16 vCPUs (AMD EPYC, Intel Xeon).", "relaxation of the lowest candidates by B3LYP-D4 in C-PCM water, in PySCF, 2 runs (3 to 11 atoms): 17 to 108 s each on 4 vCPUs (AMD EPYC).", "vibrations by B3LYP-D4 in C-PCM water, in PySCF, 2 runs (3 to 11 atoms): 7 to 101 s each on 4 vCPUs (AMD EPYC).", "search by a learned potential (OrbMol-v2) plus a model of solvation (3 atoms): 10 s on 4 vCPUs (AMD EPYC).", "def2-TZVPD single points in PySCF, in four functionals in SMD water, and in ωB97M-V also in C-PCM and a vacuum, 4 runs (3 to 25 atoms): 18 to 646 s each on 4 vCPUs (AMD EPYC)."]}